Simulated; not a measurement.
{"formula": "Rb3NpF7", "space_group": "Cm", "property": "magnetic ground state among collinear orders", "method": {"name": "r²SCAN+U (U = 1 eV on Np)", "program": "dft", "known_error": "Our tests don't give its error for the magnetic order of a compound of Np or Pu, and it can choose the wrong order, or give one to a crystal that really has none."}, "notes": ["The moments are spins alone, and a site's is that within a sphere whose radius is about 0.4 of its atom's shortest bond.", "The values with spin–orbit coupling rest on a further run, with no atom moved and the spins started along c. All the others leave it out. A small change in an actinide's spin doesn't show that the coupling matters little.", "The moments on neptunium are the spins alone, without the orbital moment, which opposes the spin and is usually as large or larger. The real moments on neptunium, and their order, may be quite different, or they may vanish.", "With spin–orbit coupling a gap in r²SCAN+U is usually too narrow, so it needn't be nearer the real one than the gap without."], "caution": "Some of these results are doubtful; see the notes after them.", "values": {"magnetic_order": "ferromagnetic", "kind_of_order_is_decided_in_this_method": false, "net_moment_μB_per_formula_unit": 3.0, "magnetisation_T": 0.15, "site_moments_μB": {"Np": 2.6}, "with_spin_orbit": {"sizes_of_spin_moments_μB": {"Np": 2.48}, "net_spin_moment_μB_per_formula_unit": 2.87}, "without_it_on_the_same_k_points": {"sizes_of_spin_moments_μB": {"Np": 2.6}, "net_spin_moment_μB_per_formula_unit": 3.0}}, "structure": {"cell": {"a": 9.065, "b": 8.587, "c": 7.352, "beta": 124.57}, "sites": [["Rb", "2a", 0, 0, 0], ["Rb", "4b", 0.0027, 0.2639, 0.5181], ["Np", "2a", 0.4589, 0, 0.9856], ["F", "2a", 0.1507, 0, 0.7645], ["F", "2a", 0.3639, 0, 0.2081], ["F", "2a", 0.6379, 0, 0.8695], ["F", "4b", 0.1319, 0.3194, 0.23], ["F", "4b", 0.3689, 0.214, 0.7758]], "relaxed_in": "r²SCAN+U (U = 1 eV on Np)", "starting_structure": "a calculated one from the Alexandria database"}, "ground_state": {"method": "r²SCAN+U", "program": "dft", "energy_above_hull_meV_per_atom": 3}, "notes_on_the_results": {"notes": ["The lowest orders that were compared lie within 1 meV per magnetic atom of each other, so in this method the crystal would order only below about 10 K, if at all, unless other pairs of spins couple more strongly.", "The magnetic order is undecided, since the lowest states are too close to rank with confidence. One of them has opposed spins and no net moment, and the values are for another.", "This is the lowest state found from seven collinear starts. With the full k-points, and relaxed only where that promised a gain, the best other state, in which the share of Np–Np pairs that are opposed is all at 6.24 Å and none at 7.35 Å, lies within 0.1 meV per Np of it.", "The electrons with a U may settle in several states, and this is the lowest that a search found in this cell. A run that starts from free atoms' orbitals, with high parallel spins, ends instead in another insulating state. That lies 12 meV per atom above the lowest state that a search of the orbitals finds, with both on a starting guess that a learned potential had relaxed and DFT hadn't."]}}